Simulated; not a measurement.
{"property": "core-level binding energies and their shifts (XPS)", "surface": "bare Ir(111)", "species": "SiH(NMe2)3 (tris(dimethylamino)silane), after a reaction on the surface. It is split into C6H18N3Si (bonded to the surface's Ir) and H (bonded to the surface's Ir). Within the adsorbate 1 Si–H bond opened.", "structure_from": "r²SCAN+rVV10 in our DFT code relaxed it, after a search with a learned potential. That search was for the whole adsorbate and met this product on the way, so other products may lie lower, and the barrier to it wasn't calculated. In that functional it lies at -3.70 eV from the clean slab and the free adsorbate.", "series": ["Core levels of the products of the adsorption of the dimethylaminosilanes on bare Ir(111), changing the number of amino groups", "Core levels of the products of the adsorption of SiH(NMe2)3 on the close-packed faces of bare metals, changing the metal"], "slab": "The slab was cut from the bulk crystal, with 4 atomic layers. The lowest 2 are held at the bulk's places. Here its cell has 64 Ir, Si, 19 H, 6 C and 3 N in all, on 1.02 nm², which makes 0.98 of the added species per nm².", "definition": "A binding energy is the energy that takes one electron out of that atom's core shell, with the other electrons relaxed and the nuclei held, as in the main line of an X-ray photoelectron spectrum (XPS). It counts from the Fermi level. For a shift from a gas, the clean face's work function is added. A shift is this line less the other, so that a positive one is a higher binding energy. Its initial-state part is the change in the depth of the shell's Kohn–Sham level without a hole, and its final-state part is the rest, which is negative where the hole is better screened. Satellites, multiplets and vibrations are left out.", "method": "Plane-wave PAW DFT in VASP 6.6.1, in r²SCAN, RPBE and PBEsol, all on that one structure, with a cutoff of 450 eV, real-space projectors, Gaussian smearing of 0.15 eV, a shifted 3×3 mesh, and the Coulomb kernel cut off across the vacuum. The PAW files are Ir, Si_GW, H, C and N_GW. Each energy is the difference of two self-consistent total energies, with and without the hole (ΔSCF). The hole is spherical and has no spin, and the rest of the core is frozen. The runs have no spin. The electron goes to the Fermi level. Our own classical correction, for a charge and its mirror image with the calculated dipole, takes out the repulsion of the hole's periodic images. Charges are Bader's, from critic2, and count the hole's own. They're only a rough guide to a shift, since a hole makes its atom's basin swell, and the border between two atoms of one element moves easily. So a species' gain of Bader electrons overstates what the hole draws from the slab, most of all where its atom is bonded to the surface. A bond here is a distance within about 0.4 Å of the sum of two covalent radii. For H that is 0.3 Å, so a line's fragment may be named without an H that bridges to the surface.", "scale": "The calculation gives only differences, so each functional is made to match one measured line of each element, which no shift depends on: Si 2p3/2 at 107.1 eV in SiH4 gas (our estimate from the 107.3 eV that Ozaki et al., 2016 give for Si 2p, which we take for the doublet's centre); N 1s at 405.52 eV in NH3 gas (as given by Jana and Herbert, 2023); C 1s at 290.84 eV in CH4 gas (as given by Wang and Chong, 2025); Ir 4f7/2 at 60.8 eV from the Fermi level in iridium (as given by the X-Ray Data Booklet).", "known_errors": "Our lab check was on faces of metals, clean and with atoms or small molecules. r²SCAN missed 19 measured shifts of the substrate's own top atoms by 0.07 eV on average, or 20% of their mean size (RPBE by 0.06 eV and PBEsol by 0.06 eV), and by 0.1 at most, and had the right sign in 15 of the 15 of 0.2 eV or more. It missed 34 binding energies by 0.20 eV on average, or 0.05% (RPBE by 0.26 eV and PBEsol by 0.27 eV), and by 0.7 at most. In a change of those from one species or surface to another it missed by 0.29 eV, or 23% of the changes' mean size. That met our own marks. It had no case like this one, with such a species on this sort of substrate, so these values' errors may be larger. On the molecules by which we chose the PAW files, r²SCAN's shifts differed on average from those of all-electron PySCF, whose whole core relaxes, by 0.18 eV for Si (7%; 6 molecules; 0.11 eV in the final-state part alone), 0.04 eV for N (1%; 8 molecules; 0.02 eV in the final-state part alone) and 0.05 eV for C (1%; 10 molecules; 0.03 eV in the final-state part alone). No all-electron calculation has tested the frozen core of Ir. In tests on Al, Cu or Ru, a line moved by 0.02 eV on average and 0.07 at most with the holes twice as far apart, at the same coverage (6 holes, in PBEsol); by 0.01 eV on average and 0.02 at most with a finer k-mesh (6 holes, in PBEsol); by 0.04 eV on average and 0.14 at most with a cutoff of 600 eV and exact projectors (6 holes, in r²SCAN). At the top of a tall species the holes' distance moved one by 0.11 eV. No thicker slab of a metal was tested. No shift of a surface species from a free molecule was checked against measurements, and such a one also has the error of the face's vacuum level. The lines are for this coverage, and include the field of the species in the other cells. In three PBEsol tests outside metals, a quarter of the coverage moved a line by 0.14 to 0.37 eV, or 14 to 27% of the species' change to the vacuum level. A line also depends on its structure: bonds 0.02 Å shorter moved one molecule's Hf 4f by 0.22 eV.", "substrate": {"about": "Its own lines are of a hole in a supercell of 64 atoms of the bulk crystal, at the slab's calculated lattice. The scales' crystals have lattices of their own, so even a pure metal's line can differ a little from the one that sets its scale.", "binding_energy_eV": {"Ir 4f7/2": {"r²SCAN": 60.81, "RPBE": 60.81, "PBEsol": 60.81}}, "clean_face's_work_function_eV": {"r²SCAN": 5.56, "RPBE": 5.35, "PBEsol": 5.64}, "work_function_with_the_species_in_r²SCAN_eV": 3.59}, "lines": [{"line": "Si 2p3/2", "atom": "Si1", "which_is": "Si in C6H18N3Si, bonded to 3 N, and to Ir of the surface", "atoms_like_it_with_itself": 1, "bond_lengths_ang": {"N": [1.73, 1.84, 1.84], "surface Ir": [2.31]}, "height_over_the_clean_face's_outermost_heavy_atom_ang": 2.2, "binding_energy_eV": {"r²SCAN": 100.92, "RPBE": 100.92, "PBEsol": 100.89}, "shifts": [{"from": "free SiH(NMe2)3's Si bonded to H and 3 N", "eV": {"r²SCAN": 0.32, "RPBE": 0.2, "PBEsol": 0.45}, "initial-state_part_in_r²SCAN_eV": 2.86, "final-state_part_in_r²SCAN_eV": -2.54}], "in_r²SCAN": {"bader_charge_without_and_with_the_hole_e": [2.65, 1.98], "species'_gain_of_bader_electrons_with_the_hole": 1.28, "correction_for_the_hole's_images_already_included_eV": -0.02}}, {"line": "N 1s", "atom": "N2", "which_is": "N in C6H18N3Si, bonded to 2 C and Si, and to Ir of the surface", "atoms_like_it_with_itself": 2, "bond_lengths_ang": {"C": [1.48, 1.48], "Si": [1.84], "surface Ir": [2.19]}, "height_over_the_clean_face's_outermost_heavy_atom_ang": 2.3, "binding_energy_eV": {"r²SCAN": 399.11, "RPBE": 399.15, "PBEsol": 399.27}, "shifts": [{"from": "free SiH(NMe2)3's N bonded to 2 C and Si", "eV": {"r²SCAN": 0.92, "RPBE": 0.8, "PBEsol": 1.0}, "initial-state_part_in_r²SCAN_eV": 3.68, "final-state_part_in_r²SCAN_eV": -2.76}], "in_r²SCAN": {"bader_charge_without_and_with_the_hole_e": [-1.36, -1.27], "species'_gain_of_bader_electrons_with_the_hole": 0.7, "range_of_the_like_atoms'_initial-state_shifts_from_this_one_eV": [0.0, 0.05], "correction_for_the_hole's_images_already_included_eV": -0.03}}, {"line": "C 1s", "atom": "C3", "which_is": "C in C6H18N3Si, bonded to 3 H and N", "atoms_like_it_with_itself": 1, "bond_lengths_ang": {"H": [1.09, 1.1, 1.1], "N": [1.45]}, "height_over_the_clean_face's_outermost_heavy_atom_ang": 3.8, "doubt": "With a hole in every cell the work function is under 2 eV, so the species probably draws too many electrons. In one such test, putting the holes twice as far apart cut those by 30%, and the line by 0.11 eV.", "binding_energy_eV": {"r²SCAN": 285.66, "RPBE": 285.69, "PBEsol": 285.6}, "shifts": [{"from": "free SiH(NMe2)3's C bonded to 3 H and N", "eV": {"r²SCAN": 0.09, "RPBE": -0.01, "PBEsol": 0.13}, "initial-state_part_in_r²SCAN_eV": 1.7, "final-state_part_in_r²SCAN_eV": -1.61}], "in_r²SCAN": {"bader_charge_without_and_with_the_hole_e": [0.39, -0.74], "species'_gain_of_bader_electrons_with_the_hole": 0.53, "correction_for_the_hole's_images_already_included_eV": -0.16}}, {"line": "C 1s", "atom": "C4", "which_is": "C in C6H18N3Si, bonded to 3 H and N", "atoms_like_it_with_itself": 5, "bond_lengths_ang": {"H": [1.08, 1.09, 1.1], "N": [1.48]}, "height_over_the_clean_face's_outermost_heavy_atom_ang": 3.0, "binding_energy_eV": {"r²SCAN": 285.45, "RPBE": 285.44, "PBEsol": 285.38}, "shifts": [{"from": "free SiH(NMe2)3's C bonded to 3 H and N", "eV": {"r²SCAN": -0.12, "RPBE": -0.26, "PBEsol": -0.09}, "initial-state_part_in_r²SCAN_eV": 2.12, "final-state_part_in_r²SCAN_eV": -2.24}], "in_r²SCAN": {"bader_charge_without_and_with_the_hole_e": [0.3, -0.81], "species'_gain_of_bader_electrons_with_the_hole": 0.57, "range_of_the_like_atoms'_initial-state_shifts_from_this_one_eV": [-0.02, 0.07], "correction_for_the_hole's_images_already_included_eV": -0.04}}, {"line": "N 1s", "atom": "N5", "which_is": "N in C6H18N3Si, bonded to 2 C and Si", "atoms_like_it_with_itself": 1, "bond_lengths_ang": {"C": [1.45, 1.45], "Si": [1.73]}, "height_over_the_clean_face's_outermost_heavy_atom_ang": 3.7, "doubt": "With a hole in every cell the work function is under 2 eV, so the species probably draws too many electrons. In one such test, putting the holes twice as far apart cut those by 30%, and the line by 0.11 eV.", "binding_energy_eV": {"r²SCAN": 398.47, "RPBE": 398.52, "PBEsol": 398.61}, "shifts": [{"from": "free SiH(NMe2)3's N bonded to 2 C and Si", "eV": {"r²SCAN": 0.29, "RPBE": 0.17, "PBEsol": 0.35}, "initial-state_part_in_r²SCAN_eV": 2.06, "final-state_part_in_r²SCAN_eV": -1.77}], "in_r²SCAN": {"bader_charge_without_and_with_the_hole_e": [-1.55, -1.31], "species'_gain_of_bader_electrons_with_the_hole": 0.72, "correction_for_the_hole's_images_already_included_eV": -0.14}}, {"line": "Ir 4f7/2", "atom": "Ir6", "which_is": "surface Ir bonded to H and 9 Ir, and to Si of the species", "atoms_like_it_with_itself": 1, "bond_lengths_ang": {"H": [1.79], "Ir": "2.74 to 2.83", "species Si": [2.31]}, "height_over_the_clean_face's_outermost_heavy_atom_ang": 0.2, "binding_energy_eV": {"r²SCAN": 60.54, "RPBE": 60.54, "PBEsol": 60.52}, "shifts": [{"from": "the substrate's own line", "eV": {"r²SCAN": -0.27, "RPBE": -0.27, "PBEsol": -0.29}, "initial-state_part_in_r²SCAN_eV": -0.5, "final-state_part_in_r²SCAN_eV": 0.23}], "in_r²SCAN": {"bader_charge_without_and_with_the_hole_e": [-0.58, -0.68], "correction_for_the_hole's_images_already_included_eV": 0.0}}, {"line": "Ir 4f7/2", "atom": "Ir7", "which_is": "surface Ir bonded to H and 9 Ir", "atoms_like_it_with_itself": 2, "bond_lengths_ang": {"H": [1.88], "Ir": "2.65 to 2.78"}, "height_over_the_clean_face's_outermost_heavy_atom_ang": 0.0, "binding_energy_eV": {"r²SCAN": 60.32, "RPBE": 60.34, "PBEsol": 60.35}, "shifts": [{"from": "the substrate's own line", "eV": {"r²SCAN": -0.48, "RPBE": -0.47, "PBEsol": -0.46}, "initial-state_part_in_r²SCAN_eV": -0.49, "final-state_part_in_r²SCAN_eV": 0.01}], "in_r²SCAN": {"bader_charge_without_and_with_the_hole_e": [-0.05, -0.2], "correction_for_the_hole's_images_already_included_eV": 0.0}}, {"line": "Ir 4f7/2", "atom": "Ir8", "which_is": "surface Ir bonded to 9 Ir, and to N of the species", "atoms_like_it_with_itself": 2, "bond_lengths_ang": {"Ir": "2.68 to 2.83", "species N": [2.22]}, "height_over_the_clean_face's_outermost_heavy_atom_ang": 0.1, "binding_energy_eV": {"r²SCAN": 60.68, "RPBE": 60.67, "PBEsol": 60.68}, "shifts": [{"from": "the substrate's own line", "eV": {"r²SCAN": -0.12, "RPBE": -0.14, "PBEsol": -0.13}, "initial-state_part_in_r²SCAN_eV": -0.22, "final-state_part_in_r²SCAN_eV": 0.1}], "in_r²SCAN": {"bader_charge_without_and_with_the_hole_e": [0.07, -0.09], "correction_for_the_hole's_images_already_included_eV": 0.0}}], "agreement_of_the_functionals": {"shifts_whose_sign_they_agree_on": 6, "shifts_whose_sign_they_disagree_on": 0, "other_shifts_within_0.1_eV_of_zero_in_one_or_more": 2, "their_mean_span": "0.12 eV, or 38% of the shifts' mean size"}, "clean_face's_top_atoms'_binding_energies_in_r²SCAN_eV": ["Ir bonded to 9 Ir, 0.0 Å deep: 60.34", "Ir bonded to 12 Ir, 2.2 Å deep: 60.96"], "structure": {"about": "In Å, with z along the outward normal. The atoms with lines are numbered, and the rest of the species and the slab's nearest atoms follow.", "cell_ang": [[10.844, 0.0, 0.0], [-5.422, 9.391, 0.0], [0.0, 0.0, 23.0]], "atoms": ["Si1 0.00 0.00 0.00", "N2 0.21 1.83 0.09", "C3 -2.20 -0.77 1.62", "C4 2.88 -0.20 0.76", "N5 -0.80 -0.44 1.46", "Ir6 -0.97 -0.56 -2.02", "Ir7 -2.35 -2.96 -2.20", "Ir8 1.77 -0.61 -2.09", "C -0.16 -0.23 2.75", "H -2.33 -1.72 2.15", "H -2.70 -0.85 0.66", "H -2.72 0.01 2.20", "H 0.88 0.06 2.63", "H -0.19 -1.14 3.36", "H -0.67 0.57 3.32", "C -1.05 2.39 0.63", "C 1.30 2.55 0.77", "H -1.92 1.88 0.23", "H -1.12 3.45 0.35", "H -1.05 2.30 1.73", "H 1.12 3.63 0.66", "H 2.26 2.35 0.31", "H 1.32 2.30 1.84", "N 1.67 -0.76 0.12", "C 1.54 -2.14 0.64", "H 3.16 0.75 0.33", "H 3.71 -0.89 0.57", "H 2.75 -0.11 1.85", "H 1.47 -2.12 1.73", "H 0.64 -2.63 0.25", "H 2.41 -2.72 0.34", "H -2.33 -1.37 -1.18", "Ir 0.36 1.84 -2.10", "Ir -2.39 1.80 -2.23", "Ir 0.37 -2.96 -2.24", "Ir -3.69 -5.24 -2.23", "Ir -2.35 -4.48 -4.40", "Ir 3.09 -2.94 -2.24", "Ir 4.45 -0.58 -2.23", "Ir -0.99 -5.28 -2.22", "Ir 4.42 -5.24 -2.24", "Ir -3.69 -2.14 -4.39", "Ir -0.99 -2.13 -4.38", "Ir -5.07 -2.93 -2.22", "Ir 3.05 0.20 -4.36", "Ir 3.10 1.79 -2.23", "Ir 1.71 -2.13 -4.38", "Ir 0.36 0.20 -4.32", "Ir -3.74 -0.56 -2.20", "Ir -2.33 0.20 -4.38"]}, "run_times": ["the ground state of a slab in VASP, in PBEsol and then RPBE and then r²SCAN (93 atoms): 2,493 s on 16 vCPUs (AMD EPYC).", "a core hole of a slab in VASP, in PBEsol and then RPBE and then r²SCAN, 8 runs (93 atoms): 1,591 to 3,590 s each on 16 vCPUs (AMD EPYC, Intel Xeon)."]}